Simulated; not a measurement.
{"formula": "La", "space_group": "P6_3/mmc", "property": "dilute substitutional solute", "of": {"solute": "Rh"}, "method": {"name": "r²SCAN supercell, relaxed in a fixed cell and corrected for its strain", "program": "dft", "known_error": "In pure non-magnetic metals, plain r²SCAN missed 22 measured heats of solution by 0.13 eV on average and up to 0.5, 32 changes of volume by 0.6 Å³ and up to 3.8, with transition metals' the worst, and 18 bindings with a vacancy by 0.07 eV and up to 0.2, and all three heats at saturation were 0.3 to 0.7 eV too high."}, "notes": ["Those differ slightly, which adds to the error of any difference between the runs, and can by itself fail a check.", "One atom of Rh took the place of one of La in a supercell of 48 atoms that repeats every 12.0 Å, and the atoms were relaxed in the fixed cell. Each of two unlike sites was calculated.", "An element's sites are numbered in the order in which the structure lists them."], "structure": {"cell": {"a": 3.782, "c": 12.036}, "sites": [["La", "2a", 0, 0, 0], ["La", "2c", "1/3", "2/3", 0.25]], "relaxed_in": "r²SCAN", "starting_structure": "a measured one from the Crystallography Open Database"}, "values": {"heat_of_solution_from_its_element_eV": null, "heat_of_solution_at_saturation_eV": null, "change_of_volume_Å3_per_solute_atom": null, "strongest_binding_with_a_neighbouring_vacancy_eV": null}, "ground_state": {"method": "r²SCAN", "program": "dft", "energy_above_hull_meV_per_atom": 0, "magnetic_order": "none"}, "notes_on_the_results": {"notes": ["With the Rh on La2, a check fails. The crystal itself has a lower form, into which the defect lets it relax. With the atom put back, the supercell of 48 atoms relaxes to 4 meV per atom under the crystal, or 0.21 eV in all. There La has moved furthest, by 0.33 Å, and to within 0.1 Å the space group is P-62m. In a metal, so small a gain may come from the sampling of k-points. With a lone vacancy of La1, a check fails. One La lies 9.7 Å away, about as far as the supercell reaches, yet its bond to one La, which is 8.9 Å from the defect, goes from 3.78 to 3.51 Å. So the distortion may be that of the defect and its copies together, and a lone one's may differ. The crystal itself has a lower form, into which the defect lets it relax. With the atom put back, the supercell of 48 atoms relaxes to 5 meV per atom under the crystal, or 0.24 eV in all. There La has moved furthest, by 0.30 Å, and to within 0.1 Å the space group is P6_3/m. In a metal, so small a gain may come from the sampling of k-points. So the numbers below are only as calculated, and none counts as a value.", "Its heat of solution on La2 is −1.13 eV, counted from fcc Rh (space group Fm-3m), so dissolving it gives off heat. The heat would be −1.08 eV on La1. At saturation the heat on La2 is 0.77 eV, with a chemical potential, counted from the element at 0 K, of −1.91 eV for Rh, in equilibrium with solid La₇Rh₃ from the Materials Project. The higher the heat at saturation, the less dissolves.", "With the Rh on La2, relaxing moves the nearest atoms: 12 La by between 0.55 Å inwards and 0.27 Å outwards. The Rh ends 0.95 Å off the site, and as nearest neighbours has 5 La at 2.90 to 2.98 Å. By the cell's stress and the host's bulk modulus, each atom of Rh would swell the crystal by 13.1 Å³, or 35% of a mean atom's volume. One La lies 8.3 Å away, about as far as the supercell reaches, yet its bond to one La, which is 8.3 Å from the defect, goes from 4.14 to 3.99 Å. So the distortion may be that of the defect and its copies together, and a lone one's may differ. The solute is set against the supercell relaxed without it, which lies 0.21 eV under the undistorted crystal. The Rh itself has next to no moment. The cell has a net moment of 1.29 μB. The host's largest moments, up to 0.18 μB, are on 1 La at 6.4 Å from the solute's site. The heat is that of this magnetic state, though a real metal may screen such moments, and the functional may overstate them.", "On La1 the Rh would change the volume by +21.9 Å³, ends 1.65 Å off the site, has a moment of 0.10 μB, and has 4 La at 2.78 to 2.88 Å.", "Its binding energy with a vacancy of La1 at 3.72 Å is 0.31 eV, so they attract. There the Rh, which is on La2, moves 0.14 Å away from the empty site. With other neighbours it is 0.29 eV for La2 at 3.78 Å. Each is counted from the solute and the vacancy in cells of their own, with every cell corrected for its strain. A lone vacancy takes 1.43 eV on La2 and 1.52 eV on La1. Each cell is also set against the host as that relaxes once the cell's defects are undone. Against the undistorted host, the binding of 0.31 eV would be 0.10 eV. The binding of 0.31 eV is counted from cells with net moments of 1.3 μB for the pair, 0.0 for the lone vacancy and 1.3 for the lone Rh, which the real crystal may lack. In the cell that gives the binding of 0.31 eV, one La lies 6.5 Å away, about as far as the supercell reaches, yet its bond to one La, which is 6.5 Å from the defect, goes from 3.79 to 3.99 Å. So the distortion may be that of the defect and its copies together, and a lone one's may differ. No binding was calculated with the Rh on La1, where its heat is within 0.1 eV of the lowest.", "No site between the atoms was calculated. Each cell was relaxed again after the Rh, or a lone vacancy's neighbour, had been pushed 0.3 Å off its place, so that no symmetry could hold it. That lowered the cell's energy by 1.36 eV for the lone Rh on La2, 1.40 eV for the lone Rh on La1, 0.30 eV for the pair with a vacancy of La1 at 3.72 Å, 0.24 eV for the lone vacancy of La1, 0.57 eV for the pair with a vacancy of La2 at 3.78 Å and 0.34 eV for the lone vacancy of La2, and the results above are for those forms. A lower form may still have been missed. Zero-point motion and the entropy of vibrations are left out."]}, "run_times": {"this_property": ["Choice of a supercell: 3 s on 16 vCPUs (Intel Xeon).", "r²SCAN single point, 3 runs (4 atoms, 1,500 k-points): 8 to 15 s each on 4 vCPUs (AMD EPYC), summing to 37 s.", "r²SCAN single point, 2 runs (47 atoms, 5×5×5 k-mesh): 2.0 to 3.0 min each on 16 vCPUs (AMD EPYC).", "r²SCAN relaxation in a fixed cell, 21 runs (12 k-points): from 25 s (48 atoms, 3 steps) to 34 min (48 atoms, spin-polarised, 12 steps) on 16 vCPUs (AMD EPYC), summing to 3.9 h.", "r²SCAN single point, 10 runs: from 92 s (48 atoms, 12 k-points, spin-polarised) to 22 min (48 atoms, 5×5×5 k-mesh, spin-polarised) on 16 vCPUs (AMD EPYC), summing to 1.7 h.", "r²SCAN single point, 6 runs (5×5×5 k-mesh, spin-polarised): from 19 min to 33 min (both of those: 47 atoms) on 32 vCPUs (AMD EPYC), summing to 2.6 h.", "r²SCAN single point, 10 runs: from 20 min (48 atoms, 12 k-points, spin-polarised) to 69 min (47 atoms, 5×5×5 k-mesh) on 16 vCPUs (AMD EPYC), summing to 8.8 h.", "r²SCAN relaxation in a fixed cell, 8 runs (12 k-points): from 34 s (48 atoms, 3 steps) to 6.5 min (47 atoms, 12 steps) on 16 vCPUs (AMD EPYC), summing to 26 min.", "Together these used 322 vCPU-hours.", "Its runs, timed or not, include those on the perfect crystal, but not any shared ones behind its elements' energies and its competing phases."]}}